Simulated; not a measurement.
{"formula": "La3ZnN", "space_group": "R-3c", "property": "surface energy and work function", "of": {"face": "(0 1 -1 2)", "terminations": ["LaZn, with La at 2.16 Å beneath it as cut", "La, with N at 0.36 Å beneath it as cut"]}, "method": {"name": "r²SCAN+rVV10 on a slab", "program": "dft", "known_error": "In our r²SCAN tests, work functions were 0.2 eV too low on average and up to 0.7 (37 faces of 16 crystals), and five elements' mean surface energies within 21% of measurement; compounds' are untested."}, "notes": ["The surface stress is rough: in our test on one face of a metal, it went from 0.8 to 1.9 N/m with the mesh and the thickness.", "The cut breaks 15.8 La–La (3.60 to 3.66 Å), 11.8 La–Zn (3.05 to 3.60 Å) and 3.9 La–N (2.57 Å) bonds per nm², for the two new faces together.", "The slab's two sides differ, so its energy and stress are their means, and any pair of numbers is in the order of the terminations.", "The slab is bare and stoichiometric. A learned potential (PET-OMat) chose its cut and starting positions, from which r²SCAN+rVV10 relaxed it, with its middle held. A reconstruction may have been missed, and no other thickness was tried."], "structure": {"cell": {"a": 7.103, "c": 17.505}, "sites": [["La", "18e", 0.4289, 0, 0.25], ["Zn", "6a", 0, 0, 0.25], ["N", "6b", 0, 0, 0]], "relaxed_in": "r²SCAN+rVV10", "starting_structure": "a calculated one from the Alexandria database", "slab": {"atoms": 30, "thickness_A": 15.1, "surface_cell": {"a": 7.1, "b": 7.13, "gamma": 90.0}}}, "values": {"mean_surface_energy_J_per_m2": 0.99, "work_function_eV": [2.55, 2.81], "mean_tensile_surface_stress_averaged_over_directions_N_per_m": 1.0, "outer_atoms_move_out_from_slab_middle_A": [{"Zn": -0.52, "La": -0.1}, {"La": 0.0}]}, "ground_state": {"method": "r²SCAN+rVV10", "program": "dft", "energy_above_hull_meV_per_atom": 0, "magnetic_order": "none"}, "run_times": {"this_property": ["The learned potential PET-OMat, first guess at the structure, which DFT may not use (10 atoms): 9 s on 4 vCPUs (AMD EPYC).", "The learned potential PET-OMat, screening and relaxations of candidate slabs, 3 runs (at most 112 atoms): from 35 s (1 face) to 6.5 min (13 faces) on 16 vCPUs, summing to 8.4 min.", "r²SCAN+rVV10 relaxation in a fixed cell, 6 runs (cell with vacuum): from 81 s (30 atoms, 36 k-points, 5 steps) to 9.6 min (60 atoms, 18 k-points, 8 steps) on 16 vCPUs, summing to 27 min.", "r²SCAN+rVV10 single point, 12 runs: from 19 s (10 atoms, 768 k-points) to 5.7 min (60 atoms, 40 k-points, cell with vacuum) on 16 vCPUs, summing to 24 min.", "Together these used 16 vCPU-hours.", "These runs were for 6 cuts of its faces together."]}}